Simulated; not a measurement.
{"formula": "Cu2CdO4", "space_group": "I4_1/amd", "property": "band gap under pressure", "method": {"name": "r²SCAN, from cells of slightly less and more volume with the shape and atoms relaxed, at 0 K", "program": "dft", "known_error": "In our tests of r²SCAN on nine mostly stiff crystals without moments, the gap's dE/d ln V was on average 1.0 eV from the measured one and its dE/dP 7 meV per GPa, though a soft crystal's error per GPa can be many times that."}, "notes": ["The remaining notes are on the crystal's structure and ground state.", "The gap of an oxide of Zn, Cd, In or tetravalent Sn in r²SCAN is often half the real one."], "caution": "Some of these results are doubtful; see the notes after them.", "structure": {"origin_choice": 2, "cell": {"a": 5.452, "c": 11.532}, "sites": [["Cu", "8c", 0, 0, 0], ["Cd", "4b", 0, 0.25, 0.375], ["O", "16h", 0, 0.0279, 0.7609]], "relaxed_in": "r²SCAN", "starting_structure": "a calculated one from the Alexandria database"}, "values": {"gap_slope_with_pressure_meV_per_GPa": -30.5, "gap_slope_with_log_volume_eV": 1.83, "least_direct_gap_slope_with_log_volume_eV": 1.02, "hydrostatic_bulk_modulus_GPa": 59.9}, "ground_state": {"method": "r²SCAN", "program": "dft", "energy_above_hull_meV_per_atom": 76, "band_gap_eV": 0.8, "magnetic_order": "none"}, "notes_on_the_results": {"notes": ["With 2% less and more volume (steps of 0.02 in ln V), and the shape and atoms relaxed, the pressure changes by +1.29 and −1.11 GPa, which is a bulk modulus of 59.9 GPa. Each 1% of volume changes a by 0.13% and c by 0.74%.", "The r²SCAN gap changes by −40 meV when squeezed and by +33 meV when stretched, so dE/d ln V is 1.83 eV and dE/dP is −30.5 meV per GPa.", "The least direct gap changes by −24 meV when squeezed and by +17 meV when stretched, so its dE/d ln V is 1.02 eV and its dE/dP is −17.0 meV per GPa.", "In this method a strain lowers the structure's energy, so it is mechanically unstable, and these results are for it with its symmetry kept.", "The remaining notes are on the crystal's structure and ground state.", "The crystal lies 76 meV per atom above another structure of this formula, one from the Materials Project in space group I4_1/a."]}, "run_times": {"this_property": ["r²SCAN relaxation in a fixed cell, 5 runs (14 atoms, 245 k-points): from 5 s (1 step) to 11 s (4 steps) on 16 vCPUs (AMD EPYC), summing to 37 s.", "r²SCAN single point with band energies, 3 runs (14 atoms, 147 k-points, bands at 43 k-points): 13 to 14 s each on 4 vCPUs (AMD EPYC), summing to 40 s.", "Together these used 13 vCPU-minutes."]}}